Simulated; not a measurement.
{"formula": "CsC2AsH6Se2", "space_group": "C2/c", "property": "spin–orbit splittings at the band edges", "method": {"name": "r²SCAN with spin–orbit coupling", "program": "dft", "known_error": "In our tests on 11 semiconductors with no atom heavier than tellurium, r²SCAN's split-off energies were typically 5% under the measured ones (in Carrier and Wei, arXiv:cond-mat/0403409), while its gaps are usually too narrow, and its spin splittings have had only one test against measurement (Sakano et al., arXiv:1205.3005)."}, "notes": ["The bands, and so the gap, were made self-consistent with spin–orbit coupling, with no atom moved.", "The crystal has an inversion, which with time reversal keeps every level twofold, so no band's spins are split.", "The remaining notes are on the crystal's structure and ground state.", "The gap in r²SCAN is typically 20 to 30% too narrow, by our tests."], "values": {"r²SCAN_gap_without_the_coupling_eV": 2.76, "r²SCAN_gap_with_the_coupling_eV": 2.72, "valence_top_at": "Γ", "conduction_bottom_at": "Γ", "valence_spin_splitting_meV": 0, "valence_spin_splitting_coefficient_α_eV_Å": 0, "conduction_spin_splitting_meV": 0, "conduction_spin_splitting_coefficient_α_eV_Å": 0}, "structure": {"cell": {"a": 9.955, "b": 10.143, "c": 9.826, "beta": 116.33}, "sites": [["Cs", "4e", 0, 0.1084, 0.25], ["C", "8f", 0.1338, 0.4451, 0.9064], ["As", "4e", 0, 0.6729, 0.25], ["H", "8f", 0.0676, 0.4812, 0.4304], ["H", "8f", 0.1996, 0.3876, 1.0081], ["H", "8f", 0.2058, 0.4925, 0.8636], ["Se", "8f", 0.137, 0.2102, 0.6574]], "relaxed_in": "r²SCAN", "starting_structure": "a measured one from the Crystallography Open Database"}, "ground_state": {"method": "r²SCAN", "program": "dft", "energy_above_hull_meV_per_atom": 70, "magnetic_order": "none"}, "notes_on_the_results": {"notes": ["Without the coupling, neither edge is a threefold level that lies clear of the other bands, so no split-off energy is given."]}, "run_times": {"this_property": ["r²SCAN+SOC single point with band energies (24 atoms, 30 k-points, with a search for the band edges over many further k-points): 27 s on 16 vCPUs (AMD EPYC)."]}}